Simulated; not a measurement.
{"formula": "V2NiAu", "space_group": "P4/mmm", "property": "plasma frequency and Fermi velocity", "method": {"name": "r²SCAN", "program": "The DFT code and BoltzTraP2 26.3.1", "known_error": "In our tests on 28 metals, its plasma frequencies missed the measured ones by 13% in the median and were mostly too high, most of all in the magnets Fe and FeSn, at 1.7 and 2.6 times the measured."}, "notes": ["BoltzTraP2 interpolated the bands from 588 irreducible k-points. The sums over the Fermi surface are at 300 K, without spin–orbit coupling. The plasma frequency is Drude's, unscreened. All electrons are taken to have one mean free path λ, which isn't calculated. Correlations that make electrons heavier are left out.", "These are the figures of the magnetic order that is given, and can change much with that order.", "The remaining notes are on the crystal's structure and ground state.", "r²SCAN can give a metal moments that are too large, or that the real one lacks, and can choose the wrong order."], "structure": {"cell": {"a": 3.686, "c": 4.016}, "sites": [["V", "2e", 0, 0.5, 0.5], ["Ni", "1a", 0, 0, 0], ["Au", "1c", 0.5, 0.5, 0]], "relaxed_in": "r²SCAN", "starting_structure": "a calculated one from the Alexandria database"}, "values": {"plasma_frequency_eV": 3.6, "rms_fermi_velocity_1e5_m_per_s": 2.68, "resistivity_times_mean_free_path_1e-16_ohm_m2": 11.0, "lowest_plasma_frequency_eV": 3.41, "highest_plasma_frequency_eV": 3.7, "resistivity_times_mean_free_path_along_best_axis_1e-16_ohm_m2": 10.1, "resistivity_times_mean_free_path_along_worst_axis_1e-16_ohm_m2": 13.6}, "ground_state": {"method": "r²SCAN", "program": "dft", "energy_above_hull_meV_per_atom": 75, "magnetic_order": "antiferromagnetic"}, "notes_on_the_results": {"notes": ["The plasma frequency is 3.70 eV in the ab plane and 3.41 along c, with a root mean square of 3.60. On their own k-mesh, these sums have 0.95 states per eV and atom at the Fermi level.", "The resistivity times λ is 10.1 × 10⁻¹⁶ Ω m² in the ab plane and 13.6 along c, with a harmonic mean of 11.0."]}, "run_times": {"this_property": ["r²SCAN single point with band energies, 3 runs (4 atoms, 3,718 k-points, spin-polarised): from 12 s (bands at 588 k-points) to 15 s (bands at 320 k-points) on 16 vCPUs (AMD EPYC), summing to 41 s.", "BoltzTraP2, band interpolation and Boltzmann transport, 2 runs (4 atoms, 12 bands): 8 s (225 irreducible k-points) and 8 s (588 irreducible k-points) on 4 vCPUs (Intel Xeon).", "Together these used 12 vCPU-minutes."]}}